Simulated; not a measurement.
{"formula": "LuScS2Cl2", "space_group": "Pmm2", "property": "effective masses", "method": {"name": "r²SCAN+rVV10 without spin–orbit coupling or phonons, as the bare bands' conductivity masses, averaged over each edge's carriers at 300 K", "program": "The DFT code and BoltzTraP2 26.3.1", "known_error": "In our tests against HSE06 with spin–orbit coupling, r²SCAN's mean masses were 8% off for the electrons of 12 semiconductors and 13% off for the holes of nine, which were mostly too light."}, "notes": ["The layers lie in the ab plane.", "A carrier's mass is the harmonic mean over directions.", "The distance to the next band is the least at one k-point, among the states within 0.1 eV of the edge.", "Values are capped at 50 mₑ. A heavier mass is only rough, and the interpolation's noise can make it far too light.", "Coordinates of k are in the reciprocal axes of the conventional cell.", "The remaining notes are on the crystal's structure and ground state.", "The gap in r²SCAN+rVV10 is typically 20 to 30% too narrow, by our tests."], "values": {"electron_mass_mₑ": 1.6, "electron_masses_by_direction_mₑ": {"along a": 1.3, "along b": 1.5, "along c": 2.7}, "electron_mass_within_layers_mₑ": 1.4, "electron_density_of_states_mass_mₑ": 2.2, "effective_density_of_conduction_states_at_300_K_per_cm3": 8.2e+19, "conduction_bottom_at": "near k = (0.5, 0.05, 0)", "distance_to_the_next_conduction_band_eV": 0.29, "hole_mass_mₑ": 0.81, "hole_masses_by_direction_mₑ": {"along a": 0.42, "along b": 0.75, "along c": "over 50"}, "hole_mass_within_layers_mₑ": 0.54, "hole_density_of_states_mass_mₑ": 2.0, "effective_density_of_valence_states_at_300_K_per_cm3": 7.1e+19, "valence_top_at": "Γ", "distance_to_the_next_valence_band_eV": 0.07}, "structure": {"cell": {"a": 3.766, "b": 5.176, "c": 7.411}, "sites": [["Lu", "1a", 0, 0, 0], ["Sc", "1d", 0.5, 0.5, 0.29], ["S", "1b", 0, 0.5, 0.0497], ["S", "1c", 0.5, 0, 0.2542], ["Cl", "1b", 0, 0.5, 0.5149], ["Cl", "1c", 0.5, 0, 0.7615]], "relaxed_in": "r²SCAN+rVV10", "starting_structure": "a calculated one from the Open Quantum Materials Database"}, "ground_state": {"method": "r²SCAN+rVV10", "program": "dft", "energy_above_hull_meV_per_atom": 13, "magnetic_order": "none"}, "notes_on_the_results": {"notes": ["Holes, whose edge lies at Γ: 0.42 mₑ along a, 0.75 along b and 1300 along c, with a harmonic mean of 0.81. Within the layers the mass runs from 0.42 mₑ along a to 0.75 along b, with a harmonic mean of 0.54. Their density-of-states mass, with all bands and valleys, is 2.01 mₑ. At the edge's own wavevector, the next band lies 0.14 eV lower. Among the states within 0.1 eV of the edge, that vertical distance falls to about 0.07 eV."]}, "run_times": {"this_property": ["r²SCAN+rVV10 single point with band energies (6 atoms, 72 k-points, bands at 80 k-points): 16 s on 4 vCPUs (Intel Xeon).", "r²SCAN+rVV10 single point with band energies, 5 runs (6 atoms, 72 k-points): from 9 s (bands at 276 k-points) to 13 s (bands at 250 k-points) on 16 vCPUs (Intel Xeon), summing to 57 s.", "BoltzTraP2, band interpolation and Boltzmann transport (6 atoms, 5 bands, 825 irreducible k-points): 30 s on 4 vCPUs (AMD EPYC).", "Together these used 18 vCPU-minutes."]}}